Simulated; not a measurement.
{"formula": "Ce2Pt2Cd", "space_group": "P4/mbm", "property": "Bader charges", "method": {"name": "r²SCAN, with Bader's analysis of the density", "program": "our DFT code", "known_error": "In our tests on over 100 crystals, our DFT code's and VASP's mean charges of an element differed by 0.01 e in the median, and by about 0.3 e at most, in perchlorates, where our DFT code's match a calculation with all the electrons."}, "notes": ["A Bader charge is not an oxidation state: in a salt it's usually smaller, and in an alloy it also counts how the atoms share the space.", "Our own script averages the atoms' charges, and gives any maximum of the density on a bond between two like atoms of a non-metal or metalloid to those atoms.", "Electrons between the atoms, as in an electride, count as an atom's unless the density has a maximum there.", "The values leave out spin–orbit coupling.", "The remaining notes are on the crystal's structure and ground state.", "r²SCAN leaves the 4f electron of trivalent Ce at the Fermi level, which can make an insulator a metal. A partly filled 4f shell has several states in r²SCAN, and a calculation can end in one that is up to 0.1 eV per atom above the lowest.", "r²SCAN can give a metal moments that are too large, or that the real one lacks, and can choose the wrong order."], "caution": "The crystal's structure or ground state is in some doubt; see the notes after the results.", "structure": {"cell": {"a": 7.837, "c": 3.839}, "sites": [["Ce", "4g", 0.1709, 0.6709, 0], ["Pt", "4h", 0.3678, 0.8678, 0.5], ["Cd", "2b", 0, 0, 0.5]], "relaxed_in": "r²SCAN", "starting_structure": "a calculated one from the Materials Project"}, "values": {"mean_charges_e": {"Ce": 1.52, "Pt": -1.4, "Cd": -0.23}, "mean_basin_volumes_Å3": {"Ce": 20.3, "Pt": 26.1, "Cd": 25.1}}, "ground_state": {"method": "r²SCAN", "program": "our DFT code", "energy_above_hull_meV_per_atom": 0, "magnetic_order": "antiferromagnetic", "kind_of_order_is_decided_in_this_method": false}, "notes_on_the_results": {"notes": ["The remaining notes are on the crystal's structure and ground state.", "The magnetic order is undecided, since the lowest states are too close to rank with confidence.", "In its magnetic order, a distortion shifts atoms by up to 0.01 Å, which is averaged out in the structure that is given."]}, "run_times": {"this_property": ["Our DFT code, r²SCAN single point with Bader charges (20 atoms, 200 k-points, spin-polarised): 5.9 min on 16 vCPUs (AMD EPYC)."]}}